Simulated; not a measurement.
{"material": "amorphous SiO₂/largely crystalline HfO₂ with an oxide layer of 75% P and 25% Pa", "family": "dipole layers between amorphous silica and largely crystalline hafnia", "design": {"dopant": "P", "codopant": "Pa", "share": 25}, "added_cations_1e14_per_cm2": {"P": 5.44, "Pa": 1.81}, "method": "Learned potentials made this structure. NEP89 quenched the two films, and PET-MAD relaxed them, and then, with every mass set to 25 u, melted the middle of the stack at 5000 K, held it at 3200 K for 4.5 ps, cooled it to 1400 K in 9 ps and then to 100 K, and relaxed it. r²SCAN at 500 eV (PAW, Γ point, dipole correction) then relaxed it for up to 12 steps, towards 0.12 eV/Å. Atoms tagged 0 stayed where the potentials put them, and those tagged 2 moved as one body. The undoped stacks' and crystalline oxides' values were calculated beforehand in the DFT code, with the same PAW files. A threshold shift is the vacuum step of a blank, which is the same stack with a layer of HfO₂, less this stack's. In trials with P alone, no chain of bonds joined the silica to the hafnia in 3 of 16 cells. The shift of such a cell is that of two separate faces with the oxide between them, and not of a bonded gate stack.", "check_against_measurements": "This method missed its check: for six elements, differences between mean shifts were 0.32 V off, where 0.25 was allowed and predicting no change gives 0.44. That supports a large change's direction, and not its size. The other quantities are unchecked. No measured shift was compared for P. No measured shift was compared for Pa.", "limits": "There is no silicon channel, gate metal or fixed charge, and the layer was put at the interface by hand. The potentials have no explicit long-range electrostatics. PET-MAD's energies favour large dipoles more than r²SCAN's do, so it probably exaggerates differences between layers. The slab's free faces can set its gap. The melt's height is fixed by an assumed volume for each oxide, which the added thickness mostly repeats.", "note": "This is one small glass. Its step scatters from glass to glass by 0.6 to 1.2 V, depending on the layer, so only the mean of many is a prediction. A state's shares are as the DFT code divides it among the atoms, and another division would give other shares.", "zero_of_the_shifts": "The blank only adds HfO₂ to HfO₂, which should shift nothing, yet its vacuum step lies 0.26 ± 0.05 V from that of the stack with no layer, for an unknown cause. So the zero of these shifts is unsure by about that much, and those from the blank were mostly more negative than the measured ones.", "threshold_shift_of_all_cells_V": {"mean": -0.594, "standard_error": 0.094, "cells": 126, "mean_from_the_stack_with_no_layer": -0.326}, "r2SCAN": {"vacuum_step_hafnia_less_silica_eV": -0.659, "slab_gap_eV": 2.14, "highest_filled_state_shares": {"O": 0.95, "Si": 0.0, "Hf": 0.05, "P": 0.0, "Pa": 0.0}, "lowest_empty_state_shares": {"O": 0.11, "Si": 0.0, "Hf": 0.01, "P": 0.0, "Pa": 0.87}, "threshold_shift_V": -0.109, "largest_force_left_eV_per_angstrom": 0.07, "dopants": {"P": {"effective_coordination_number": 3.97, "oxygen_bond_angstrom": 1.536, "share_of_its_oxygens_on_Si": 0.12, "share_of_its_oxygens_on_Hf": 0.75}, "Pa": {"effective_coordination_number": 5.97, "oxygen_bond_angstrom": 2.208, "share_of_its_oxygens_on_Si": 0.31, "share_of_its_oxygens_on_Hf": 0.54}}, "Si_O_Si_bridges": 42, "oxygens_on_one_Si": 12, "O_O_bonds": 0}, "structure_from_the_learned_potentials": {"cell_angstrom": [10.5, 10.5, 30.0], "elements": "O Si Si O O Si Si O O Si O O O O O O Si Si O O O O O Si O O O O O Si O O Si Si Si O O O O O Si O Si O O Si O Si O O O O O O Si Si Si O Si O Si O O O O O Si Si Si O O O O O Hf O O O O O Hf O Hf O Hf O O O O Hf O O O O O Hf O Hf Hf O Hf O O Hf Hf O O O O Hf O O Hf O O Hf Hf O Hf Hf O Hf Hf O O O Hf O O O O Hf O Hf O O Hf Hf O O O O O O O O P P O O O O O Pa O Pa O O O P O O O O P P P O O O O O", "tags": "1000100101101101111100110000111110100111001011001001100111001011001001112222122121212212112222211222212112121122122112121111112121122112221111111111111111111111111111111111", "positions_angstrom": [[1.943, 3.382, 10.794], [0.858, 0.258, 6.446], [0.683, 7.931, 6.099], [0.767, 7.976, 7.729], [9.481, 9.96, 14.726], [5.648, 7.048, 6.353], [1.409, 3.101, 6.512], [2.208, 6.377, 14.659], [6.904, 7.275, 5.301], [0.42, 9.658, 15.556], [0.397, 7.688, 11.557], [8.52, 2.298, 7.974], [3.979, 3.544, 13.614], [4.851, 1.789, 11.697], [2.857, 6.079, 7.818], [2.774, 7.928, 12.481], [1.374, 2.922, 12.253], [3.957, 2.044, 13.01], [8.492, 7.6, 10.997], [2.024, 8.809, 9.942], [10.346, 3.455, 6.253], [1.143, 9.414, 5.565], [1.421, 9.017, 14.456], [9.725, 8.669, 11.082], [4.306, 6.373, 5.697], [8.108, 4.556, 6.752], [7.948, 8.412, 7.385], [8.141, 2.042, 5.501], [5.6, 8.155, 11.746], [7.48, 2.506, 9.282], [9.533, 4.856, 10.934], [2.309, 6.263, 10.45], [5.199, 8.601, 10.267], [8.178, 8.204, 5.765], [4.818, 1.14, 10.204], [1.36, 10.481, 7.969], [1.685, 6.778, 5.571], [3.618, 1.832, 9.37], [6.506, 9.057, 9.391], [6.986, 6.131, 14.326], [8.206, 0.493, 6.054], [6.148, 6.028, 7.501], [9.148, 3.444, 11.731], [6.993, 0.261, 7.149], [1.165, 3.988, 13.504], [1.945, 7.676, 11.124], [1.627, 2.932, 8.099], [8.802, 3.104, 6.578], [10.021, 9.387, 9.674], [5.395, 8.51, 7.082], [6.852, 3.969, 9.004], [7.108, 5.704, 11.473], [4.484, 7.276, 9.578], [9.749, 0.4, 6.569], [2.838, 5.842, 6.224], [2.699, 3.163, 9.375], [8.406, 5.959, 10.568], [8.771, 3.936, 13.225], [6.639, 9.308, 7.818], [1.596, 1.596, 5.878], [2.535, 7.879, 14.096], [2.412, 4.269, 5.939], [4.445, 10.055, 10.293], [6.256, 1.441, 9.475], [9.667, 7.594, 5.575], [8.064, 9.692, 5.06], [3.445, 6.028, 9.312], [0.899, 9.18, 8.82], [7.376, 5.182, 8.07], [8.363, 6.076, 8.964], [10.388, 2.406, 11.9], [3.764, 4.426, 9.358], [4.624, 6.507, 23.129], [4.294, 8.256, 24.94], [3.146, 10.007, 24.514], [7.103, 4.757, 24.894], [5.753, 4.766, 21.318], [9.548, 8.26, 24.937], [7.146, 10.01, 22.934], [8.267, 6.424, 18.983], [0.482, 1.257, 23.407], [3.923, 8.352, 14.794], [5.739, 4.756, 23.415], [8.184, 8.946, 17.636], [3.149, 3.006, 24.511], [1.851, 4.762, 24.89], [0.446, 8.214, 21.319], [7.152, 6.501, 22.932], [0.669, 1.319, 21.259], [5.148, 9.724, 20.665], [4.622, 3.007, 23.121], [4.62, 10.01, 23.129], [9.873, 6.51, 23.124], [1.85, 1.257, 24.88], [9.547, 4.762, 24.94], [6.974, 6.249, 20.609], [8.48, 5.021, 21.065], [8.402, 6.507, 24.517], [5.737, 1.259, 23.419], [9.545, 1.253, 24.935], [8.4, 3.008, 24.522], [2.76, 9.627, 17.107], [1.896, 3.011, 22.928], [9.943, 4.374, 14.783], [9.478, 7.198, 17.466], [7.152, 3.007, 22.936], [5.56, 1.112, 21.29], [9.872, 3.011, 23.132], [1.032, 3.762, 16.139], [7.315, 3.079, 17.223], [9.866, 10.007, 23.119], [7.106, 8.257, 24.886], [9.79, 4.977, 19.645], [1.896, 10.004, 22.927], [1.901, 6.506, 22.927], [5.416, 2.967, 20.545], [2.184, 7.19, 20.853], [4.291, 1.261, 24.94], [4.613, 8.72, 16.522], [3.149, 6.506, 24.515], [8.963, 3.634, 18.297], [1.708, 3.041, 20.807], [0.349, 10.015, 20.482], [9.544, 5.905, 15.953], [0.815, 4.822, 21.194], [0.761, 3.297, 19.059], [0.487, 4.761, 23.413], [6.21, 8.116, 21.154], [1.853, 8.259, 24.884], [4.814, 5.604, 15.206], [6.184, 2.877, 18.777], [8.4, 10.006, 24.516], [7.103, 1.261, 24.895], [7.057, 7.285, 12.707], [3.599, 8.417, 21.156], [4.293, 4.753, 24.934], [0.486, 8.26, 23.409], [5.735, 8.258, 23.415], [6.178, 7.374, 16.325], [3.151, 5.866, 19.726], [3.522, 2.939, 20.225], [3.786, 10.354, 19.239], [5.144, 0.153, 16.404], [9.088, 10.121, 19.648], [2.381, 1.725, 12.743], [6.182, 2.266, 15.723], [7.977, 10.154, 18.518], [8.78, 9.213, 13.593], [0.305, 6.472, 18.761], [6.856, 4.933, 16.524], [7.274, 9.345, 13.545], [8.242, 1.003, 17.77], [6.589, 10.11, 19.158], [3.011, 4.446, 15.332], [9.375, 9.784, 12.225], [0.022, 2.208, 17.35], [9.084, 2.889, 15.855], [0.16, 8.64, 16.74], [9.027, 7.707, 13.579], [4.885, 1.47, 15.654], [3.706, 2.315, 16.154], [4.576, 1.053, 14.177], [8.17, 2.597, 10.745], [3.974, 7.473, 17.992], [4.125, 6.021, 18.531], [2.479, 9.972, 18.545], [6.228, 5.999, 15.636], [5.557, 5.859, 19.006], [1.386, 0.57, 18.775], [0.687, 0.686, 16.064], [1.75, 8.848, 19.357], [3.652, 5.018, 17.474]]}, "structure_after_r2SCAN": {"cell_angstrom": [10.5, 10.5, 30.0], "elements": "O Si Si O O Si Si O O Si O O O O O O Si Si O O O O O Si O O O O O Si O O Si Si Si O O O O O Si O Si O O Si O Si O O O O O O Si Si Si O Si O Si O O O O O Si Si Si O O O O O Hf O O O O O Hf O Hf O Hf O O O O Hf O O O O O Hf O Hf Hf O Hf O O Hf Hf O O O O Hf O O Hf O O Hf Hf O Hf Hf O Hf Hf O O O Hf O O O O Hf O Hf O O Hf Hf O O O O O O O O P P O O O O O Pa O Pa O O O P O O O O P P P O O O O O", "tags": "1000100101101101111100110000111110100111001011001001100111001011001001112222122121212212112222211222212112121122122112121111112121122112221111111111111111111111111111111111", "positions_angstrom": [[1.997, 3.342, 10.781], [0.858, 0.258, 6.446], [0.683, 7.931, 6.099], [0.767, 7.976, 7.729], [9.431, 9.811, 14.733], [5.648, 7.048, 6.353], [1.409, 3.101, 6.512], [2.119, 6.191, 14.624], [6.904, 7.275, 5.301], [0.382, 9.475, 15.524], [0.357, 7.6, 11.502], [8.52, 2.298, 7.974], [3.93, 3.354, 13.587], [4.842, 1.706, 11.638], [2.857, 6.079, 7.818], [2.73, 7.778, 12.466], [1.38, 2.8, 12.182], [3.922, 1.872, 12.94], [8.458, 7.56, 10.972], [2.01, 8.772, 9.949], [10.346, 3.455, 6.253], [1.143, 9.414, 5.565], [1.347, 8.822, 14.406], [9.7, 8.617, 11.059], [4.306, 6.373, 5.697], [8.108, 4.556, 6.752], [7.948, 8.412, 7.385], [8.141, 2.042, 5.501], [5.555, 8.116, 11.724], [7.455, 2.491, 9.254], [9.517, 4.804, 10.911], [2.293, 6.205, 10.408], [5.19, 8.565, 10.237], [8.178, 8.204, 5.765], [4.806, 1.092, 10.136], [1.36, 10.481, 7.969], [1.685, 6.778, 5.571], [3.616, 1.793, 9.302], [6.516, 9.025, 9.388], [6.872, 5.966, 14.215], [8.206, 0.493, 6.054], [6.148, 6.028, 7.501], [9.145, 3.37, 11.67], [6.993, 0.261, 7.149], [1.176, 3.813, 13.472], [1.91, 7.604, 11.095], [1.627, 2.932, 8.099], [8.802, 3.104, 6.578], [10.017, 9.375, 9.675], [5.395, 8.51, 7.082], [6.852, 3.969, 9.004], [7.083, 5.653, 11.411], [4.491, 7.232, 9.558], [9.749, 0.4, 6.569], [2.838, 5.842, 6.224], [2.721, 3.135, 9.346], [8.402, 5.921, 10.545], [8.763, 3.805, 13.174], [6.639, 9.308, 7.818], [1.596, 1.596, 5.878], [2.471, 7.69, 14.074], [2.412, 4.269, 5.939], [4.428, 10.011, 10.213], [6.234, 1.423, 9.415], [9.667, 7.594, 5.575], [8.064, 9.692, 5.06], [3.453, 5.988, 9.299], [0.899, 9.18, 8.82], [7.376, 5.182, 8.07], [8.388, 6.059, 8.944], [10.395, 2.335, 11.777], [3.79, 4.391, 9.322], [4.591, 6.243, 23.001], [4.261, 7.992, 24.812], [3.112, 9.742, 24.386], [7.07, 4.493, 24.766], [5.703, 4.502, 21.186], [9.514, 7.995, 24.81], [7.112, 9.746, 22.807], [8.23, 6.204, 18.889], [0.449, 0.993, 23.28], [3.865, 8.147, 14.775], [5.705, 4.492, 23.288], [8.122, 8.718, 17.505], [3.115, 2.742, 24.384], [1.818, 4.498, 24.762], [0.384, 7.942, 21.196], [7.118, 6.237, 22.805], [0.615, 1.068, 21.133], [5.089, 9.458, 20.567], [4.588, 2.743, 22.993], [4.587, 9.745, 23.002], [9.84, 6.246, 22.997], [1.816, 0.993, 24.752], [9.513, 4.498, 24.813], [6.929, 5.988, 20.507], [8.424, 4.743, 20.941], [8.368, 6.243, 24.39], [5.704, 0.995, 23.291], [9.511, 0.988, 24.808], [8.367, 2.744, 24.395], [2.679, 9.381, 17.008], [1.863, 2.747, 22.8], [9.919, 4.176, 14.748], [9.436, 6.992, 17.397], [7.119, 2.743, 22.808], [5.513, 0.853, 21.165], [9.839, 2.747, 23.004], [0.985, 3.527, 16.071], [7.251, 2.874, 17.105], [9.833, 9.743, 22.991], [7.072, 7.992, 24.758], [9.747, 4.735, 19.542], [1.863, 9.74, 22.799], [1.868, 6.242, 22.8], [5.362, 2.701, 20.43], [2.123, 6.917, 20.736], [4.258, 0.997, 24.812], [4.563, 8.522, 16.494], [3.115, 6.242, 24.388], [8.902, 3.389, 18.209], [1.659, 2.782, 20.7], [0.284, 9.753, 20.392], [9.48, 5.708, 15.879], [0.774, 4.57, 21.073], [0.712, 3.063, 18.948], [0.454, 4.497, 23.285], [6.165, 7.862, 21.024], [1.82, 7.995, 24.757], [4.712, 5.429, 15.134], [6.139, 2.651, 18.657], [8.367, 9.742, 24.388], [7.069, 0.997, 24.767], [6.996, 7.206, 12.671], [3.544, 8.138, 21.029], [4.26, 4.488, 24.807], [0.453, 7.996, 23.282], [5.701, 7.994, 23.288], [6.114, 7.167, 16.252], [3.113, 5.586, 19.629], [3.468, 2.667, 20.113], [3.732, 10.078, 19.12], [5.061, -0.037, 16.327], [9.036, 9.864, 19.527], [2.351, 1.556, 12.632], [6.158, 2.027, 15.601], [7.921, 9.921, 18.399], [8.727, 9.105, 13.58], [0.276, 6.223, 18.641], [6.773, 4.714, 16.387], [7.23, 9.278, 13.51], [8.215, 0.775, 17.668], [6.526, 9.87, 19.021], [2.94, 4.247, 15.26], [9.364, 9.693, 12.24], [-0.042, 1.994, 17.292], [9.045, 2.69, 15.786], [0.114, 8.46, 16.708], [8.947, 7.594, 13.562], [4.839, 1.267, 15.556], [3.686, 2.148, 16.048], [4.519, 0.844, 14.08], [8.139, 2.537, 10.716], [3.901, 7.222, 17.905], [4.074, 5.77, 18.435], [2.407, 9.72, 18.45], [6.139, 5.808, 15.536], [5.513, 5.608, 18.878], [1.326, 0.329, 18.682], [0.691, 0.504, 16.006], [1.683, 8.596, 19.255], [3.591, 4.778, 17.362]]}, "run_times": ["melt and quench of 2 cells with the learned potential PET-MAD, 64 runs (172 atoms): 2,131 to 17,304 s each on 4 vCPUs (AMD EPYC, Intel Xeon).", "r²SCAN relaxation, 128 runs (172 atoms): 285 to 2,963 s each on 16 vCPUs (AMD EPYC, Intel Xeon).", "HSE06 single point, 4 runs (172 atoms): 396 to 627 s each on 16 vCPUs (AMD EPYC)."]}